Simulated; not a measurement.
{"formula": "La2FePd3As4", "space_group": "P-4m2", "property": "altermagnetism and spin splitting", "method": {"name": "r²SCAN", "program": "dft", "known_error": "Its classing of a given order agreed with a second analysis for all 137 antiferromagnets in our tests, so it is as sure as the calculated order and structure."}, "notes": ["In the calculated order, spins are opposed in all of the Fe–Fe pairs at 4.42 Å and in none at 6.25 Å. The real crystal's pattern can be another.", "The remaining notes are on the crystal's structure and ground state.", "r²SCAN puts the magnetic metals Cr, Fe and Co too low in energy beside many of their compounds, so one that has been made can seem unstable, most of all where that element is among its competing phases.", "r²SCAN can give a metal moments that are too large, or that the real one lacks, and can choose the wrong order."], "structure": {"cell": {"a": 4.417, "c": 9.976}, "sites": [["La", "2g", 0, 0.5, 0.255], ["Fe", "1a", 0, 0, 0], ["Pd", "1b", 0.5, 0.5, 0], ["Pd", "2g", 0, 0.5, 0.621], ["As", "1c", 0.5, 0.5, 0.5], ["As", "1d", 0, 0, 0.5], ["As", "2g", 0, 0.5, 0.8731]], "relaxed_in": "r²SCAN", "starting_structure": "a calculated one from the Alexandria database"}, "values": {"is_altermagnet": false, "largest_spin_moment_within_a_sphere_μB": 2.86}, "ground_state": {"method": "r²SCAN", "program": "dft", "energy_above_hull_meV_per_atom": 47, "magnetic_order": "antiferromagnetic"}, "notes_on_the_results": {"notes": ["It isn't an altermagnet, since a translation takes one spin's atoms to the other's, which makes the two spins' bands the same at every k-point. None of the orders that were searched is one."]}}